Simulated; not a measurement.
{"formula": "InAlP2", "space_group": "I-42d", "property": "vacancy", "of": {"defect": "P vacancy", "charge": 0}, "method": {"name": "r²SCAN supercell, relaxed in a fixed cell", "program": "dft", "known_error": "In 25 pure metals the vacancy's energy was 0.3 eV from the measured one on average and up to 1.1 eV off, and five vacancies other than O's in compounds with a gap were 0.2 to 1.1 eV too low; no alloy or metallic compound was checked, and of magnetic compounds only two oxides, whose O vacancies were 0.3 and 0.9 eV too high."}, "notes": ["It is in a supercell of 64 atoms that repeats every 11.4 Å.", "In the compound the chemical potential of P is at most its element's, and wherever it is lower, the vacancy costs less by as much.", "Only the neutral defect was calculated, though in a crystal with a gap a charged one may cost less.", "The remaining notes are on the crystal's structure and ground state.", "The gap in r²SCAN is typically 20 to 30% too narrow, by our tests."], "values": {"formation_energy_with_its_atom_put_in_its_element_eV": 3.78, "the_same_with_no_atom_moved_eV": 4.24, "element_as": "black P (space group Cmce; measured enthalpies usually start from red P or else from white P, which lies higher)", "change_of_net_moment_muB": 1.0}, "structure": {"cell": {"a": 5.691, "c": 11.327}, "sites": [["In", "4a", 0, 0, 0], ["Al", "4b", 0, 0, 0.5], ["P", "8d", 0.2773, 0.25, 0.125]], "relaxed_in": "r²SCAN", "starting_structure": "a calculated one from the Alexandria database"}, "ground_state": {"method": "r²SCAN", "program": "dft", "energy_above_hull_meV_per_atom": 0, "magnetic_order": "none"}, "notes_on_the_results": {"notes": ["Relaxing moves the nearest atoms: 2 Al by 0.06 Å outwards on average; 2 In by 0.43 Å inwards on average. The distances that shorten by 0.4 Å or more, to under 3.6 Å, are 1 In–In from 4.01 to 3.42 Å and 2 Al–In from 4.01 to 3.51 Å.", "The crystal's gap in r²SCAN is 2.00 eV, and the vacancy leaves 1.0 electrons in it, about 1.0 eV above the valence band, and 2.0 empty states in it, about 1.6 eV above the valence band (from 1.4 to 1.9 eV in this cell). Further empty levels lie down to about 0.1 eV under the conduction band.", "A learned potential (PET-OMat) gave DFT its first guess, and found no other low minimum by pushing the atoms around this vacancy. From the undistorted crystal, DFT reached the same energy."]}, "run_times": {"this_property": ["The learned potential PET-OMat, relaxations of a supercell with a vacancy (63 atoms, 1 defect position): 26 s on 16 vCPUs (Intel Xeon).", "r²SCAN relaxation in a fixed cell, 5 runs (9 k-points): from 23 s (64 atoms, 4 steps) to 58 s (63 atoms, spin-polarised, 5 steps) on 16 vCPUs (AMD EPYC), summing to 3.4 min.", "r²SCAN single point, 6 runs (63 atoms, spin-polarised): from 31 s to 53 s (both of those: 9 k-points) on 16 vCPUs (AMD EPYC), summing to 4.0 min.", "r²SCAN single point, 2 runs (8 atoms): 7 s (72 k-points) and 8 s (128 k-points) on 4 vCPUs (AMD EPYC).", "Together these used 2.1 vCPU-hours.", "Its runs, timed or not, include those on the perfect crystal, but not any shared ones behind its element's energy."]}}